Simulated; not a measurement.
{"material": "amorphous Bi₅₈Al₃₄Nb₈ oxide", "family": "optical oxide films and glasses", "design": {"base": "Bi", "second": "Nb", "second_percent": 8, "third": "Al", "third_percent": 34, "fourth": null, "fourth_percent": 0}, "nominal_atomic_percent": {"Al": 13.18, "Bi": 22.48, "Nb": 3.1, "O": 61.24}, "method": "One cell of this glass, which learned potentials quenched from the melt and DFT then relaxed. One cell's values scatter about the glass's. Springs kept the hot anions from pairing. So fast a quench leaves more disorder than a real glass has, and the composition may really crystallise or unmix. VASP then calculated the cells in r²SCAN+rVV10 at one k-point, without spin. A cell counts as relaxed if no force is over 0.15 eV/Å. A learned potential proposes how the ions follow a strain or a field, and directions in which it slides are pinned. That can leave one cell's modulus a fifth too high. The moduli are Voigt's averages, an upper bound. Neighbours are counted within 1.32 times the cation's usual distance to its three nearest anions, and their means are over the cations. The mean bond length averages each kind of bond's median. The formation energy is from the elements' crystals and molecules, whose runs had their own cutoff and k-meshes, with no correction. The electrons' responses are plain r²SCAN's. ε∞ and the Born charges are from our DFT code, by perturbation theory on a 3×3×3 mesh, and the ions' part of κ from its r²SCAN+rVV10 forces at one k-point. For the charges and the ions' part, our DFT code first relaxed each cell's atoms and volume again, in r²SCAN+rVV10. ε∞, the other values and any relaxed structure shown are of the cells as VASP had relaxed them. The spectrum is VASP's, of independent electrons on a 2×2×2 mesh, with the empty bands raised by HSE06's shift. Tauc's line is fitted where α is 30,000 to 200,000 per cm, and no gap is given where it ends well below the cells' lowest transitions. The index is at 633 nm, from our DFT code's ε∞, with that spectrum's dispersion.", "check_against_measurements": {"summary": "Against measurements on dense films and bulk glasses of oxides and oxynitrides, this method's mean error, and its root-mean-square error in a change, were: density 1% low and 5% (45 cases); Young's modulus 18% low and 21% (29 cases); index 1% high and 3% (34 cases); dielectric constant κ 3% low and 37% (76 cases); Tauc gap 13% low and 23% (31 cases, and 1 with no value). Over amorphous materials of all sorts, they were 1% high and 2% for 50 bond lengths, and 1% high and 13% for 53 coordination numbers. No formation energy or thermal conductivity was compared. Those cases had ε∞, the Born charges and the forces from VASP, so the index and κ with our DFT code's haven't been compared with measurements.", "properties": {"density": {"bar": "met", "least_change_taken_as_resolved": "12%"}, "Young's modulus": {"bar": "missed, with an error in a change of 21% (23% among films), against a bar of 11% and 64% for predicting no change", "least_change_taken_as_resolved": "26%"}, "refractive index": {"bar": "missed, with an error in a change of 4.1% among films, against a bar of 3.5% and 19% for predicting no change", "least_change_taken_as_resolved": "7%"}, "dielectric constant κ": {"bar": "missed, with an error in a change of 37% (45% among films), against a bar of 15% and 90% for predicting no change", "least_change_taken_as_resolved": "57%"}, "Tauc gap": {"bar": "missed, with an error in a change of 23%, against a bar of 9% and 39% for predicting no change", "least_change_taken_as_resolved": "26%"}, "mean bond length": {"bar": "missed, with an error in a change of 2.7% among films, against a bar of 2% and 22% for predicting no change", "least_change_taken_as_resolved": "4%"}, "mean coordination number": {"bar": "missed, with an error in a change of 13% (15% among films), against a bar of 10% and 69% for predicting no change", "least_change_taken_as_resolved": "17%"}}}, "atoms_in_the_cell": {"Al": 13, "Bi": 22, "Nb": 3, "O": 60}, "density_g_per_cm3": 6.77, "youngs_modulus_gpa": 67.752, "mean_coordination": 4.763, "mean_bond_length_angstrom": 2.093, "formation_energy_ev_per_atom": -2.11, "static_dielectric_constant": 23.799, "refractive_index": 2.172, "tauc_gap_ev": 3.494, "bulk_modulus_gpa": 45.944, "shear_modulus_gpa": 27.01, "electronic_dielectric_constant": 4.445, "hse06_gap_between_levels_at_gamma_ev": 3.476, "failures": [], "structure_from_the_learned_potential": {"cubic_cell_side_angstrom": 11.55, "positions_angstrom": {"Al": [[8.74, 7.273, 10.22], [10.885, 2.683, 6.415], [7.806, 11.004, 0.91], [4.926, 10.497, 11.261], [8.6, 4.987, 0.685], [4.407, 2.025, 10.043], [9.247, 7.395, 7.111], [8.784, 1.462, 7.682], [0.071, 11.362, 6.912], [8.07, 4.329, 5.956], [4.166, 4.462, 0.224], [1.636, 3.198, 4.329], [5.837, 2.505, 7.188]], "Bi": [[1.754, 0.23, 9.501], [4.906, 1.485, 2.152], [6.086, 4.972, 3.289], [2.609, 6.067, 2.905], [7.544, 2.02, 10.719], [8.504, 2.142, 2.822], [0.541, 8.087, 7.988], [9.889, 4.559, 8.852], [2.97, 7.565, 11.26], [4.298, 9.527, 2.969], [1.797, 4.117, 9.052], [9.312, 9.821, 3.968], [0.535, 11.375, 3.117], [7.246, 9.636, 9.062], [11.302, 8.417, 0.894], [2.917, 0.15, 5.467], [6.224, 8.265, 5.825], [5.901, 5.862, 8.948], [9.794, 5.902, 3.804], [4.043, 9.605, 8.125], [0.551, 4.271, 0.853], [7.273, 7.851, 1.559]], "Nb": [[3.167, 5.764, 6.306], [10.16, 11.039, 9.993], [6.338, 0.266, 5.403]], "O": [[5.201, 10.095, 6.291], [11.381, 0.952, 9.966], [11.311, 10.339, 8.374], [8.489, 3.21, 0.595], [7.279, 10.181, 4.927], [4.251, 9.083, 10.467], [6.32, 3.005, 2.837], [8.688, 5.95, 6.288], [9.981, 5.14, 1.811], [8.86, 0.375, 11.375], [0.011, 3.013, 4.886], [7.152, 5.55, 1.567], [9.083, 9.188, 9.933], [10.7, 8.118, 6.443], [4.225, 4.965, 1.95], [4.355, 10.836, 1.334], [10.35, 1.016, 6.875], [2.716, 4.249, 5.299], [7.882, 8.521, 7.179], [9.156, 3.116, 6.602], [2.467, 4.387, 11.302], [8.368, 7.423, 3.409], [8.706, 11.498, 8.748], [9.847, 0.242, 3.259], [8.279, 4.419, 4.155], [6.452, 3.965, 6.432], [6.66, 10.182, 11.413], [4.611, 0.315, 10.249], [3.628, 7.801, 1.726], [2.65, 2.16, 9.644], [8.926, 7.401, 0.453], [1.565, 9.052, 11.548], [4.106, 6.851, 5.139], [5.398, 2.779, 8.838], [8.824, 2.557, 9.145], [7.51, 1.317, 4.529], [3.993, 5.233, 7.868], [1.629, 4.091, 2.813], [1.193, 6.279, 1.3], [7.117, 1.191, 7.101], [4.818, 2.836, 0.021], [5.098, 7.776, 7.764], [1.556, 0.644, 7.445], [2.535, 10.261, 3.654], [1.537, 6.384, 6.891], [7.024, 7.579, 9.859], [11.347, 9.362, 2.809], [10.85, 10.283, 11.529], [6.986, 0.827, 1.688], [2.212, 9.186, 7.226], [8.322, 9.787, 2.051], [2.375, 1.624, 4.09], [5.049, 0.123, 3.934], [4.89, 5.687, 10.742], [0.029, 4.765, 10.184], [8.607, 5.401, 10.518], [0.509, 11.072, 5.225], [9.733, 6.952, 8.754], [4.833, 1.425, 6.188], [0.137, 3.434, 7.787]]}}, "structure_relaxed_by_dft": {"cubic_cell_side_angstrom": 11.492, "positions_angstrom": {"Al": [[8.581, 7.281, 10.127], [10.849, 2.729, 6.431], [7.765, 10.972, 0.858], [4.84, 10.437, 11.185], [8.507, 5.144, 0.671], [4.394, 2.008, 9.964], [9.222, 7.395, 7.093], [8.732, 1.493, 7.633], [0.018, 11.32, 6.781], [8.023, 4.342, 5.94], [4.112, 4.389, 0.304], [1.625, 3.24, 4.351], [5.798, 2.476, 7.141]], "Bi": [[1.789, 0.292, 9.307], [4.863, 1.48, 2.157], [6.009, 4.927, 3.385], [2.589, 6.023, 2.999], [7.512, 2.111, 10.713], [8.472, 2.163, 2.818], [0.535, 8.126, 8.016], [9.823, 4.574, 8.833], [2.93, 7.469, 11.292], [4.291, 9.432, 2.972], [1.812, 4.254, 9.041], [9.29, 9.904, 3.882], [0.634, 11.239, 2.985], [7.222, 9.729, 8.971], [11.258, 8.307, 0.864], [2.882, 0.12, 5.473], [6.384, 8.146, 5.648], [5.866, 5.712, 8.929], [9.76, 5.922, 3.819], [4.079, 9.283, 8.077], [0.463, 4.269, 0.882], [7.163, 7.835, 1.626]], "Nb": [[3.357, 5.789, 6.367], [10.136, 11.061, 9.965], [6.285, 0.166, 5.372]], "O": [[5.299, 9.938, 6.302], [11.348, 1.015, 9.852], [11.226, 10.323, 8.26], [8.472, 3.321, 0.644], [7.108, 9.972, 4.645], [4.188, 8.99, 10.444], [6.276, 2.923, 2.983], [8.545, 5.993, 6.287], [9.92, 5.226, 1.809], [8.861, 0.41, 11.316], [11.484, 3.14, 4.908], [7.044, 5.564, 1.634], [8.984, 9.181, 9.964], [10.724, 7.972, 6.392], [4.18, 4.816, 2.048], [4.338, 10.781, 1.337], [10.272, 1.056, 6.792], [2.666, 4.426, 5.221], [7.935, 8.616, 7.079], [9.116, 3.17, 6.626], [2.414, 4.329, 11.33], [8.279, 7.451, 3.484], [8.665, 11.455, 8.671], [9.884, 0.296, 3.011], [8.27, 4.413, 4.155], [6.402, 3.917, 6.338], [6.595, 10.209, 11.281], [4.456, 0.275, 10.132], [3.817, 7.623, 1.739], [2.687, 2.233, 9.465], [8.733, 7.204, 0.432], [1.687, 9.033, 0.425], [4.222, 6.767, 4.984], [5.553, 2.676, 8.856], [8.82, 2.549, 9.118], [7.587, 1.04, 4.465], [4.046, 4.745, 7.744], [1.577, 4.08, 2.808], [1.153, 6.293, 1.319], [7.089, 1.168, 7.006], [4.781, 2.775, 0.035], [4.759, 7.289, 7.602], [1.489, 0.744, 7.256], [2.488, 10.103, 3.651], [1.817, 6.429, 7.154], [6.903, 7.577, 9.619], [11.218, 9.237, 2.783], [10.955, 10.215, 11.358], [6.952, 0.856, 1.644], [2.154, 9.304, 7.224], [8.343, 9.729, 1.934], [2.32, 1.635, 4.11], [4.97, 0.109, 3.948], [4.789, 5.619, 10.724], [11.467, 4.863, 10.213], [8.363, 5.366, 10.377], [0.422, 10.982, 5.105], [9.684, 6.983, 8.743], [4.79, 1.363, 6.181], [0.158, 3.471, 7.809]]}}, "run_times": ["r²SCAN response to a field in our DFT code, 8 runs (98 atoms): 27 to 35 s each on one H100.", "r²SCAN+rVV10 relaxation in our DFT code, 4 runs (98 atoms): 75 to 188 s each on 8 vCPUs (AMD EPYC, Intel Xeon).", "r²SCAN+rVV10 force constants in our DFT code, along moves proposed by the learned potential PET-MAD-S 1.6, 4 runs (98 atoms): 170 to 249 s each on 8 vCPUs (AMD EPYC)."]}